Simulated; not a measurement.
{"formula": "KRuO4", "space_group": "I4_1/a", "property": "magnetic ordering temperature, exchange couplings and magnons", "method": {"name": "r²SCAN linear response, with a classical Monte Carlo", "program": "The DFT code and UppASD 6.0.2", "known_error": "On insulators it came within a fifth of the measured ordering temperature for 10 of 16 in our first test, but within a quarter for only 3 of 11 in a second, where it gave 0.5 to 5 times the measured one."}, "notes": ["These values belong to the calculated collinear order, which may well not be the real one, and another order would have others.", "The spins are turned slightly, with all the electrons free to relax, and the energy is mapped on E = −Σ J e·e over pairs of unit vectors, so a positive J favours parallel spins.", "The magnons are from linear spin-wave theory without anisotropy.", "The response is on a k-mesh of 147 points, with 132 empty bands and a smearing of 0.05 eV.", "Moments on 4d and 5d elements, here Ru, often shrink when they're turned far, which this model leaves out. Of the insulators on which we first tested this response against measurement, only one had such spins.", "The Curie–Weiss temperature is much rougher than an ordering temperature, and can have the wrong sign where couplings compete.", "A coupling's neighbours are the number of such pairs that an atom of its first site has, on average.", "With the same couplings, quantum spins S would have mean-field and Curie–Weiss temperatures (S + 1)/S times as large as these classical ones.", "The remaining notes are on the crystal's structure and ground state.", "r²SCAN can choose the wrong magnetic order, or give one to a crystal that really has none."], "caution": "Some of these results are doubtful; see the notes after them.", "values": {"neel_temperature_K": 24, "mean_field_temperature_K": 37, "curie_weiss_temperature_K": -36, "model_keeps_the_order": true, "magnon_bandwidth_meV": 21, "fastest_magnon_speed_km_per_s": 10, "slowest_magnon_speed_km_per_s": 6.6, "mean_spins_with_what_they_induce_μB": {"Ru": 0.93}, "chief_couplings": [{"pair": "Ru–Ru", "distance_Å": 4.23, "neighbours": 4, "spins": "opposed", "J_meV": -2.27}, {"pair": "Ru–Ru", "distance_Å": 7.06, "neighbours": 4, "spins": "opposed", "J_meV": -0.07}, {"pair": "Ru–Ru", "distance_Å": 7.06, "neighbours": 4, "spins": "opposed", "J_meV": -0.02}, {"pair": "Ru–Ru", "distance_Å": 7.46, "neighbours": 8, "spins": "parallel", "J_meV": 0.03}]}, "measured": ["The measured magnetic order is antiferromagnetic, in a Néel pattern, at low temperature (quoted by Kelly et al., Physical Review Materials, 2022).", "The measured Néel temperature is 22.4 K (quoted by Kelly et al., Physical Review Materials, 2022).", "The measured Weiss temperature is −77 K, from the magnetic susceptibility, on a powder (Marjerrison et al., Inorganic Chemistry, 2016).", "A real order can be non-collinear, or repeat over a longer distance than any of the few arrangements that are calculated.", "A measured Weiss temperature is the intercept of a fit, and depends on the range that is fitted and on the crystal field as well as on the exchange.", "Measured: Curie-Weiss temperature -77 K (from the magnetic susceptibility, on a powder)."], "structure": {"origin_choice": 2, "cell": {"a": 5.652, "c": 12.607}, "sites": [["K", "4a", 0, 0.25, 0.125], ["Ru", "4b", 0, 0.25, 0.625], ["O", "16f", 0.1227, 0.0248, 0.6991]], "relaxed_in": "r²SCAN", "starting_structure": "a measured one from the Crystallography Open Database"}, "ground_state": {"method": "r²SCAN", "program": "dft", "energy_above_hull_meV_per_atom": 0, "magnetic_order": "antiferromagnetic"}, "notes_on_the_results": {"notes": ["In this calculation it is an insulator. That is judged on a k-mesh, between whose points so narrow a gap may close.", "All of one atom's couplings add up to: Ru +9.53 meV. In such a sum each counts as positive where it favours this order. The model fades them out between 7 and 14 Å, and each sum is of the faded ones, though the chief couplings are given whole. In the model, parallel spins lie 9.4 meV per spin above this order, with the structure held.", "In the model this order is stable against every small turn, so no spiral, canting or other order lies lower.", "In our tests this response put near neighbours' couplings up to about 4 meV too far in favour of the order that it started from. With couplings as weak as these, that can decide whether the order is stable, and raise its temperature and its magnons' energies and speeds.", "The remaining notes are on the crystal's structure and ground state.", "Without a U, the gap in r²SCAN of a compound with moments on an open d shell can be several times too narrow.", "The ground state leaves out spin–orbit coupling, which is strong on Ru, and can change or remove the moments, and with them the order and any gap."]}, "run_times": {"this_property": ["r²SCAN single point (12 atoms, 75 k-points, spin-polarised, light settings): 19 s on 4 vCPUs (AMD EPYC).", "r²SCAN single point with exchange couplings (12 atoms, 147 k-points, spin-polarised): 3.1 min on 16 vCPUs (AMD EPYC).", "UppASD, classical Heisenberg Monte Carlo temperature scan with the model's ground state and spin waves (2 spins and 118 couplings per cell, supercells of some thousands of spins): 17 s on 16 vCPUs (Intel Xeon).", "Together these used 55 vCPU-minutes."]}}